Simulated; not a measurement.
{"formula": "Na2LiAgCl4", "space_group": "Imma", "property": "relaxed structure and formation energy", "method": {"name": "r²SCAN", "program": "dft", "known_error": "On oxides and halides in our tests, it missed measured formation enthalpies by 0.07 eV per atom and volumes by 1% on average. Its competing phases and elements may have used any of our builds. Put on one zero, their energies agreed within 0.13 meV per atom in nine of ten, but about one magnetic run in fifty ended in another state."}, "notes": ["A learned potential took the relaxation's first steps, and DFT finished it. No distortion of lower symmetry was looked for, except any that an order of spins or orbitals brings, so the crystal may be unstable against one.", "The hull is built from a list of measured and predicted phases of these elements, in the same method. Most of those were relaxed by a learned potential and then loosely by DFT, which in a few left the potential's cell as it was.", "In our tests the cohesive energies of 22 transition metals missed by 0.4 eV per atom on average, and a compound carries its elements' errors in proportion.", "A label such as Na1 counts that element's sites, in the structure's order.", "The formation energy is relative to bcc Na, bcc Li, fcc Ag and Cl₂ molecules.", "Our list of phases has no other structure of this formula, so none was compared.", "r²SCAN puts Cu's and Ag's filled d levels too high, so such a compound's gap is typically 1 to 2 eV too narrow, and can close."], "values": {"formation_energy_eV_per_atom": -1.708, "energy_above_hull_meV_per_atom": 19, "cohesive_energy_eV_per_atom": 3.18, "band_gap_eV": 3.66, "gap_is_direct": true, "least_direct_gap_eV": 3.66, "density_g_per_cm3": 3.03, "volume_Å3_per_atom": 20.76, "magnetic_order": "none", "dimensions_of_bonding": 3, "is_polar": false, "nearest_neighbours_Å": {"Li–Cl": 2.66, "Na–Cl": 2.74, "Ag–Cl": 2.75}, "neighbours": {"Na1": "6 Cl (2 at 2.74 and 4 at 2.75 Å) [NaCl₆ octahedron, angles 87 to 93°]", "Na2": "6 Cl (4 at 2.82 and 2 at 2.83 Å) [NaCl₆ octahedron, angles 87 to 93°]", "Li": "6 Cl (2 at 2.66 and 4 at 2.68 Å) [LiCl₆ octahedron]", "Ag": "6 Cl (4 at 2.75 and 2 at 2.76 Å) [AgCl₆ octahedron, angles 87 to 93°]", "Cl1": "2 Li at 2.68 Å, 3 Na (1 at 2.74 and 2 at 2.82 Å) and 1 Ag at 2.76 Å", "Cl2": "1 Li at 2.66 Å, 3 Na (2 at 2.75 and 1 at 2.83 Å) and 2 Ag at 2.75 Å"}, "shortest_distances_of_other_pairs_Å": {"Na–Na": 3.87, "Na–Ag": 3.87, "Li–Li": 3.87, "Na–Li": 3.89, "Li–Ag": 3.89, "Ag–Ag": 3.9}, "lowest_mixture_of_other_formulas": [{"formula": "NaCl", "space_group": "Fm-3m", "share_of_atoms": 0.5, "formation_energy_eV_per_atom": -2.098, "structure_is_from": "the Materials Project"}, {"formula": "AgCl", "space_group": "Fm-3m", "share_of_atoms": 0.25, "formation_energy_eV_per_atom": -0.642, "structure_is_from": "the Materials Project"}, {"formula": "LiCl", "space_group": "Fm-3m", "share_of_atoms": 0.25, "formation_energy_eV_per_atom": -2.071, "structure_is_from": "the Materials Project"}], "energy_above_that_mixture_meV_per_atom": 19}, "structure": {"cell": {"a": 7.741, "b": 7.81, "c": 10.988}, "sites": [["Na", "4a", 0, 0, 0], ["Na", "4c", 0.25, 0.25, 0.25], ["Li", "4d", 0.25, 0.25, 0.75], ["Ag", "4b", 0, 0, 0.5], ["Cl", "8h", 0, 0.0132, 0.7506], ["Cl", "8i", 0.2495, 0.25, 0.9921]], "relaxed_in": "r²SCAN", "before_relaxation": {"source": "a calculated one from the Alexandria database", "space_group": "Imma", "cell": {"a": 7.828, "b": 7.916, "c": 11.08}, "sites": [["Na", "4a", 0, 0, 0], ["Na", "4c", 0.25, 0.25, 0.25], ["Li", "4d", 0.25, 0.25, 0.75], ["Ag", "4b", 0, 0, 0.5], ["Cl", "8h", 0, 0.0141, 0.7498], ["Cl", "8i", 0.2493, 0.25, 0.9907]]}}, "notes_on_the_results": {"notes": ["Through its 6 Cl, Na1 shares edges with 6 Na, 4 Li and 2 Ag, and corners with 6 Ag. Through its 6 Cl, Na2 shares edges with 6 Na, 2 Li and 4 Ag, and corners with 6 Li. Through its 6 Cl, Li shares edges with 6 Na, 2 Li and 4 Ag, and corners with 6 Na. Through its 6 Cl, Ag shares edges with 6 Na, 4 Li and 2 Ag, and corners with 6 Na.", "No moments survive from a start with parallel spins.", "The band gap is direct, at Γ."]}, "run_times": {"relaxation_and_ground_state": ["The learned potential PET-MAD, first guess at the structure, which DFT may not use (16 atoms): 15 s on 4 vCPUs (Intel Xeon).", "r²SCAN single point, 2 runs (16 atoms): 13 s (3×3×3 k-mesh, spin-polarised) and 21 s (5×5×5 k-mesh) on 4 vCPUs (Intel Xeon).", "r²SCAN relaxation (16 atoms, 3×3×3 k-mesh, 4 steps): 12 s on 4 vCPUs (Intel Xeon).", "r²SCAN single point with band energies (16 atoms, 3×3×3 k-mesh, bands at 57 k-points): 8 s on 16 vCPUs (Intel Xeon).", "r²SCAN single point with band energies (16 atoms, 3×3×3 k-mesh, bands at 14 k-points): 13 s on 4 vCPUs (Intel Xeon).", "Together these used 7.1 vCPU-minutes."]}}